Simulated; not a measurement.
{"formula": "MoCoB", "space_group": "Pnma", "property": "dilute substitutional solute", "of": {"solute": "O", "on_the_site_of": "B"}, "method": {"name": "r²SCAN supercell, relaxed in a fixed cell and corrected for its strain", "program": "dft", "known_error": "In pure non-magnetic metals, plain r²SCAN missed 22 measured heats of solution by 0.13 eV on average and up to 0.5, 32 changes of volume by 0.6 Å³ and up to 3.8, with transition metals' the worst, and 18 bindings with a vacancy by 0.07 eV and up to 0.2, and all three heats at saturation were 0.3 to 0.7 eV too high; no compound was checked."}, "notes": ["One atom of O took the place of one of B in a supercell of 72 atoms that repeats every 9.3 Å, and the atoms were relaxed in the fixed cell.", "The remaining notes are on the crystal's structure and ground state.", "r²SCAN puts the magnetic metals Cr, Fe and Co too low in energy beside many of their compounds, so one that has been made can seem unstable, most of all where that element is among its competing phases."], "structure": {"cell": {"a": 5.708, "b": 3.223, "c": 6.565}, "sites": [["Mo", "4c", 0.027, 0.25, 0.174], ["Co", "4c", 0.143, 0.25, 0.5577], ["B", "4c", 0.2732, 0.25, 0.8755]], "relaxed_in": "r²SCAN", "starting_structure": "a measured one from the Crystallography Open Database"}, "values": {"replaces": "B", "heat_of_solution_from_its_element_eV": -0.11, "chemical_potential_of_the_replaced_atom_for_that_heat_from_its_element_eV": -1.15, "heat_of_solution_at_saturation_eV": 3.37, "change_of_volume_Å3_per_solute_atom": 2.5}, "ground_state": {"method": "r²SCAN", "program": "dft", "energy_above_hull_meV_per_atom": 5, "magnetic_order": "none"}, "notes_on_the_results": {"notes": ["Its heat of solution on B is −0.11 eV, counted from O₂ molecules, so dissolving it gives off heat. That is for the growth of the host that favours the solute most, with a chemical potential, counted from the element at 0 K, of −1.15 eV for B, in equilibrium with elemental Co, elemental Mo and solid Mo₂CoB₂ from the Materials Project. At saturation the heat on B is 3.37 eV, with chemical potentials, counted from the elements at 0 K, of −3.47 eV for O and −1.15 eV for B, in equilibrium with elemental Co, elemental Mo, solid Mo₂CoB₂ from the Materials Project and solid B₂O₃ from the Materials Project. The higher the heat at saturation, the less dissolves there. The other elements' sites weren't calculated, and may be cheaper.", "Relaxing moves the nearest atoms: 4 Co by between 0.11 Å inwards and 0.09 Å outwards; 5 Mo by between 0.01 Å inwards and 0.21 Å outwards. The O ends 0.73 Å off the site, and as nearest neighbours has 3 Mo at 1.92 to 2.15 Å and 2 Co at 1.94 Å. By the cell's stress and the host's bulk modulus, each atom of O would swell the crystal by 2.5 Å³, or 25% of a mean atom's volume. This state has no moments, and no run started with one on the solute.", "No site between the atoms was calculated. The cell was relaxed again after the O had been pushed 0.3 Å off its place, so that no symmetry could hold it. That gained no more than 0.02 eV. A lower form may still have been missed. Zero-point motion and the entropy of vibrations are left out."]}, "run_times": {"this_property": ["Choice of a supercell: 2 s on 16 vCPUs (AMD EPYC).", "r²SCAN single point, 5 runs: from 48 s (12 atoms, 1,470 k-points) to 6.6 min (72 atoms, 245 k-points) on 16 vCPUs (AMD EPYC), summing to 13 min.", "r²SCAN relaxation in a fixed cell, 3 runs (72 atoms, 24 k-points): from 71 s (4 steps) to 2.1 min (10 steps) on 16 vCPUs (AMD EPYC), summing to 4.7 min.", "Together these used 4.7 vCPU-hours.", "Its runs, timed or not, include those on the perfect crystal, but not any shared ones behind its elements' energies and its competing phases."]}}